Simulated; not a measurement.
{"formula": "Sc2TiInC", "space_group": "P4/mmm", "property": "magnetic moments under pressure", "method": {"name": "r²SCAN, from cells of slightly less and more volume with the shape and atoms relaxed, at 0 K", "program": "dft", "known_error": "In our tests of r²SCAN on three strongly magnetic metals, the net moment's fall with pressure was within 12% of the measured one in two of them, but three times too small in YFe₂, and in 29 crystals whose d ln m/d ln V was 1 or more, another meta-GGA found no magnetic order in half, and typically differed by a factor of two in the rest."}, "caution": "The crystal's structure or ground state is in some doubt; see the notes after the results.", "values": {"log_moment_slope_with_log_volume": 5.98, "hydrostatic_bulk_modulus_GPa": 117}, "structure": {"cell": {"a": 4.513, "c": 4.283}, "sites": [["Sc", "2e", 0, 0.5, 0.5], ["Ti", "1a", 0, 0, 0], ["In", "1c", 0.5, 0.5, 0], ["C", "1b", 0, 0, 0.5]], "relaxed_in": "r²SCAN", "starting_structure": "a calculated one from the Alexandria database"}, "ground_state": {"method": "r²SCAN", "program": "dft", "energy_above_hull_meV_per_atom": 32, "magnetic_order": "antiferromagnetic", "kind_of_order_is_decided_in_this_method": false}, "notes_on_the_results": {"notes": ["With 2% less and more volume (steps of 0.02 in ln V), and the shape and atoms relaxed, in the same magnetic order, the pressure changes by +2.43 and −2.23 GPa, which is a bulk modulus of 117 GPa. Each 1% of volume changes a by 0.36% and c by 0.28%.", "The integral of the spin density's size, which is 0.08 μB per atom, changes by −11.85% when squeezed and by +12.06% when stretched, so d ln m/d ln V is 5.98.", "The remaining notes are on the crystal's structure and ground state.", "The magnetic order is undecided, since the lowest states are too close to rank with confidence. Only some starts reach its moments, and DFT often gives such a metal moments that the real one lacks, so this one's may not be real."]}, "run_times": {"this_property": ["r²SCAN relaxation in a fixed cell, 6 runs (10 atoms, 512 k-points, spin-polarised, 1 step): 18 to 23 s each on 16 vCPUs (AMD EPYC), summing to 2.0 min."]}}